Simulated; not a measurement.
{"formula": "WMoTeSe3", "space_group": "P3m1", "property": "band gap", "method": {"name": "HSE06, without phonons or spin–orbit coupling, but for the values that name the coupling", "program": "dft", "known_error": "In our tests on 27 semiconductors to which it gave under 1 eV, HSE06 missed the measured gap by 0.2 eV on average."}, "notes": ["The change that spin–orbit coupling makes to the gap is from HSE06 made self-consistent with it.", "In our tests on 16 gaps under 4 eV, HSE06 with the coupling was 0.2 eV narrower than measured on average, and it can be 1 eV narrower in an ionic crystal."], "caution": "The crystal's structure or ground state is in some doubt; see the notes after the results.", "values": {"band_gap_eV": 0.89, "gap_type": "direct", "valence_top_at": "K", "conduction_bottom_at": "K", "least_direct_gap_eV": 0.89, "band_gap_with_spin_orbit_eV": 0.59, "least_direct_gap_with_spin_orbit_eV": 0.59}, "structure": {"cell": {"a": 3.359, "c": 26.793}, "sites": [["W", "1a", 0, 0, 0], ["W", "1b", "1/3", "2/3", 0.2577], ["Mo", "1a", 0, 0, 0.5145], ["Mo", "1b", "1/3", "2/3", 0.757], ["Te", "1a", 0, 0, 0.1878], ["Te", "1a", 0, 0, 0.3276], ["Se", "1a", 0, 0, 0.6958], ["Se", "1a", 0, 0, 0.8182], ["Se", "1b", "1/3", "2/3", 0.0614], ["Se", "1b", "1/3", "2/3", 0.4533], ["Se", "1b", "1/3", "2/3", 0.5757], ["Se", "1b", "1/3", "2/3", 0.9386]], "relaxed_in": "r²SCAN+rVV10", "starting_structure": "a calculated one from the Alexandria database"}, "ground_state": {"method": "r²SCAN+rVV10", "program": "dft", "energy_above_hull_meV_per_atom": 46, "band_gap_eV": 0.62, "band_gap_with_spin_orbit_eV": 0.4, "magnetic_order": "none"}, "notes_on_the_results": {"notes": ["The remaining notes are on the crystal's structure and ground state.", "Another structure of this formula, one from the Materials Project in space group P3m1 too but with its atoms arranged differently, lies 20 meV per atom below the crystal."]}, "run_times": {"this_property": ["HSE06 single point with band energies, 2 runs (12 atoms): 10 s (25 k-points, bands at 1 k-point) and 99 s (64 k-points, bands at 5 k-points) on 16 vCPUs.", "HSE06 single point (12 atoms, 64 k-points): 36 s on 16 vCPUs (Intel Xeon).", "HSE06+SOC single point with band energies (12 atoms, 25 k-points, bands at 1 k-point): 2.5 min on 32 vCPUs (Intel Xeon).", "Together these used 2.0 vCPU-hours."]}}